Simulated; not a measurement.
{"formula": "Zr2TiPd4Sb4", "space_group": "I-42m", "property": "Seebeck coefficient against doping and temperature", "of": {"carriers": "electrons"}, "method": {"name": "Boltzmann equation at a constant relaxation time, on HSE06's bands with spin–orbit coupling, as our own script fitted them to its levels and r²SCAN's", "program": "The DFT code and BoltzTraP2 26.3.1", "known_error": "In our tests on 16 doped crystals with gaps under 1 eV in r²SCAN, it missed 66 measured coefficients by 20 μV/K in the median, and nine in ten by under 70."}, "notes": ["BoltzTraP2 interpolated the bands from 200 k-points that symmetry leaves distinct, and misses further points near the edges by about 3 meV.", "In an intermetallic compound of a transition metal, HSE06 can make the gap far too wide.", "Each mass is that of one parabolic band with as many electrons and the same conductivity or Seebeck coefficient. Those are of the electrons alone, and count the undoped crystal's own among them.", "The values without an axis are for grains of all orientations side by side.", "While one sign of carrier conducts, the coefficient depends on how the relaxation time changes with energy, and not on its length. The second set of values has scattering in proportion to the density of states, which in doped crystals missed measurements by more, nearly always falling short, and sometimes had the wrong sign.", "Doping only moves the Fermi level in the static crystal's bands, which is crude at 10²¹ per cm³. Phonon drag and polarons are left out, and whether the crystal can be so doped or so heated isn't calculated."], "caution": "Some of these results are doubtful; see the notes after them.", "structure": {"cell": {"a": 6.287, "c": 12.426}, "sites": [["Zr", "4d", 0, 0.5, 0.25], ["Ti", "2a", 0, 0, 0], ["Pd", "8i", 0.2336, 0.2336, 0.1255], ["Sb", "4c", 0, 0.5, 0], ["Sb", "4e", 0, 0, 0.2634]], "relaxed_in": "r²SCAN", "starting_structure": "a calculated one from the Open Quantum Materials Database"}, "values": {"net_doping_per_cm3": [1e+18, 1e+19, 1e+20, 1e+21], "seebeck_coefficient_microvolt_per_K": {"300 K": [-457, -277, -154, -65], "600 K": [-629, -438, -258, -118], "900 K": [-203, -489, -323, -153]}, "seebeck_coefficient_with_scattering_by_density_of_states_microvolt_per_K": {"300 K": [-326, -142, -45, -25], "600 K": [-475, -284, -125, -59], "900 K": [-183, -359, -198, -86]}, "seebeck_coefficient_by_axis_microvolt_per_K": {"a": {"300 K": [-434, -256, -149, -72], "600 K": [-624, -436, -263, -127], "900 K": [-102, -486, -332, -162]}, "c": {"300 K": [-512, -323, -161, -52], "600 K": [-636, -439, -250, -101], "900 K": [-483, -494, -307, -135]}}, "conductivity_over_relaxation_time_1e18_per_ohm_m_s": {"300 K": [0.049, 0.46, 3.8, 32], "600 K": [0.038, 0.37, 3.5, 31], "900 K": [0.099, 0.34, 3.2, 30]}, "conductivity_over_relaxation_time_by_axis_1e18_per_ohm_m_s": {"a": {"300 K": [0.052, 0.48, 3.4, 31], "600 K": [0.036, 0.35, 3.3, 31], "900 K": [0.11, 0.33, 3.1, 30]}, "c": {"300 K": [0.043, 0.44, 4.6, 33], "600 K": [0.041, 0.41, 4.0, 32], "900 K": [0.078, 0.36, 3.5, 29]}}, "undoped_seebeck_coefficient_microvolt_per_K": {"600 K": 34, "900 K": -5}, "undoped_seebeck_coefficient_with_scattering_by_density_of_states_microvolt_per_K": {"600 K": -146, "900 K": -29}, "undoped_seebeck_coefficient_by_axis_microvolt_per_K": {"a": {"600 K": 212, "900 K": 100}, "c": {"600 K": -711, "900 K": -383}}, "undoped_conductivity_over_relaxation_time_1e18_per_ohm_m_s": {"600 K": 0.0037, "900 K": 0.093}, "undoped_conductivity_over_relaxation_time_by_axis_1e18_per_ohm_m_s": {"a": {"600 K": 0.0044, "900 K": 0.11}, "c": {"600 K": 0.0021, "900 K": 0.061}}, "undoped_carriers_of_each_sign_per_cm3": {"600 K": 4.6e+16, "900 K": 1.4e+18}, "fermi_level_above_the_conduction_band_bottom_eV": {"300 K": [-0.06, 0.0, 0.09, 0.24], "600 K": [-0.21, -0.09, 0.04, 0.23], "900 K": [-0.34, -0.22, -0.03, 0.2]}, "conductivity_mass_in_electron_masses": {"300 K": [0.57, 0.61, 0.74, 0.89], "600 K": [0.75, 0.76, 0.8, 0.91], "900 K": [0.85, 0.85, 0.87, 0.96]}, "seebeck_mass_in_electron_masses": {"300 K": [0.75, 0.85, 1.4, 2.2], "600 K": [1.5, 1.5, 1.7, 2.2], "900 K": [1.8, 1.8, 1.9, 2.1]}, "highest_power_factor_over_relaxation_time_1e10_W_per_m_K2_s": {"300 K": 13, "600 K": 43, "900 K": 69}, "doping_at_that_power_factor_per_cm3": {"300 K": 1e+21, "600 K": 1e+21, "900 K": 1e+21}, "seebeck_coefficient_at_that_power_factor_microvolt_per_K": {"300 K": -65, "600 K": -118, "900 K": -153}, "with_a_coefficient_of_at_least_100_microvolt_per_K": {"highest_power_factor_over_relaxation_time_1e10_W_per_m_K2_s": {"300 K": 12}, "doping_at_that_power_factor_per_cm3": {"300 K": 3e+20}, "seebeck_coefficient_at_that_power_factor_microvolt_per_K": {"300 K": -101}}, "gap_of_these_bands_eV": 0.79}, "ground_state": {"method": "r²SCAN", "program": "dft", "energy_above_hull_meV_per_atom": 6, "magnetic_order": "none"}, "notes_on_the_results": {"notes": ["The bands are r²SCAN's, corrected by a fit to HSE06's own levels at 47 k-points. Near the edges the fit misses a point that is left out of it by about 8 meV, on average.", "The bands have a gap of 0.79 eV, against a gap of 0.65 eV in r²SCAN with spin–orbit coupling. HSE06 was made self-consistent on a thin k-mesh, which can widen a narrow gap by about 0.05 eV.", "Within 0.3 eV of their bottom, the conduction bands have minima at the zone-boundary point k = (0, 0, 1) (one valley), at the zone-boundary point k = (0, 0, 1) (one valley, 0.06 eV higher), at the zone-boundary point k = (0, 0, 1) (one valley, 0.12 eV higher) and at the zone-boundary point k = (0, 0, 1) (one valley, 0.26 eV higher). Here k is in the reciprocal axes of the conventional cell. Valleys with a barrier of under 15 meV between them count as one.", "The undoped crystal's own electrons and holes change the coefficient by 10 μV/K or more up to 10¹⁹ per cm³ at 900 K, and the second set's often at heavier doping and lower temperature too. Those values hang on the gap, and on giving electrons and holes the same relaxation time.", "The undoped values hang on the gap, and the coefficient above all on the assumption that electrons and holes have the same relaxation time. At 600 K the two sets disagree even in its sign, so the bands alone don't settle it. At 600 K they hold only for a perfect crystal, since a real one's defects can outnumber so few carriers. At 300 K the gap is too wide for the sums to give them.", "The highest power factor is sought among the dopings of 10¹⁷ to 10²¹ per cm³ that give the coefficient the carriers' own sign, and leave the Fermi level within 0.5 eV of the gap. At 300, 600 and 900 K it is still rising at one of those limits. At 300 K its coefficient is under 100 μV/K in size, so the carriers' own conduction of heat would leave a poor thermoelectric.", "The remaining notes are on the crystal's structure and ground state.", "Without spin–orbit coupling, a narrow gap in r²SCAN of a compound of Sb, Te, Hg or Tl can be too wide as well as too narrow."]}, "run_times": {"this_property": ["r²SCAN+SOC single point with band energies, 9 runs (11 atoms, 75 k-points): from 13 s (bands at 2 k-points) to 42 s (bands at 56 k-points) on 16 vCPUs (AMD EPYC), summing to 4.2 min.", "Gaussian-process model of a hybrid's correction to the bands, 4 runs: 2 to 3 s each on 4 vCPUs (AMD EPYC), summing to 9 s.", "HSE06+SOC single point with band energies, 4 runs (11 atoms, 16 k-points, light settings): from 2.8 min (bands at 9 k-points) to 3.5 min (bands at 12 k-points) on 16 vCPUs (AMD EPYC), summing to 13 min.", "BoltzTraP2, band interpolation and Boltzmann transport (11 atoms, 24 bands, 200 irreducible k-points): 12 s on 4 vCPUs (AMD EPYC).", "BoltzTraP2, band interpolation and search for valleys (11 atoms, 24 bands, 200 irreducible k-points): 10 s on 4 vCPUs (AMD EPYC).", "Together these used 4.5 vCPU-hours."]}}